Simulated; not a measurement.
{"material": "amorphous Ta₃₈Ni₂₆B₂₂W₁₄", "family": "amorphous metals", "design": {"base": "Ta", "second": "Ni", "second_percent": 26, "third": "B", "third_percent": 22, "fourth": "W", "fourth_percent": 14}, "nominal_atomic_percent": {"B": 22.0, "Ni": 26.0, "Ta": 38.0, "W": 14.0}, "method": "The learned potential PET-MAD-S 1.6 cooled 6 melts of about 100 atoms (starting temperature 4500 K) at 120 K/ps, with its pressure corrected to DFT's, to 45% of their starting temperature, and then to 300 K in a few ps. r²SCAN then relaxed each glass's atoms and volume at 0 K. So fast a quench leaves more disorder than a real glass has, and the composition may really crystallise or unmix. VASP then calculated the cells in r²SCAN at one k-point, without spin. A cell counts as relaxed if no force is over 0.15 eV/Å. A learned potential proposes how the ions follow a strain, and directions in which it slides are pinned. That can leave one cell's modulus a fifth too high. The moduli are Voigt's averages, an upper bound. Neighbours are counted within the mean of their solid-angle shells (but within 0.4 Å of the sum of their covalent radii for a pair of B or P with B, Si, P or Ge), and their means are over the atoms. The mean bond length is over all those pairs. The check against measurements used each kind of bond's median instead, and not this mean. In the list of neighbours alone, the pairs of Ta and W with any metal are instead counted up to the first minimum in each pair's radial distribution function, pooled over our metallic glasses: 3.54 Å for Ni–Ta, 3.42 Å for Ni–W, 3.94 Å for Ta–Ta, 3.86 Å for Ta–W and 3.74 Å for W–W. Those minima are broad, and cutoffs that were 0.1 Å shorter would lower the count around Ta by 2% and W by 2%. The longest of those pairs needn't touch. The solid-angle shells leave out a large atom's furthest neighbours, so the mean coordination number is under this list's average of 12.8, and the mean bond length is shorter than it would be over this list's pairs. Counts up to those minima weren't in the check against measurements. The formation energy is from the elements' crystals and molecules, whose runs had their own cutoff and k-meshes, with no correction.", "check_against_measurements": {"summary": "Against measurements on amorphous metals, this method's mean error, and its root-mean-square error in a change, were: density 3% high and 9% (31 cases); Young's modulus 9% low and 17% (58 cases, and 2 with no value). Over amorphous materials of all sorts, they were 1% high and 2% for 50 bond lengths, and 1% high and 13% for 53 coordination numbers. No formation energy or thermal conductivity was compared. Magnetisations were compared almost only for alloys rich in Fe, Co and Ni. The spins start parallel, so a dilute alloy can keep a moment here and really be no ferromagnet, as Co₄₅Y₅₅ did, with 0.12 T.", "properties": {"density": {"bar": "missed, with an error in a change of 9%, against a bar of 5.5% and 80% for predicting no change", "least_change_taken_as_resolved": "10%"}, "Young's modulus": {"bar": "missed, with an error in a change of 17% (20% among films), against a bar of 11% and 81% for predicting no change", "least_change_taken_as_resolved": "22%"}}}, "density_g_per_cm3": {"mean": 14.008, "standard_error": 0.011, "cells": 6}, "youngs_modulus_gpa": null, "mean_coordination": {"mean": 11.657, "standard_error": 0.037, "cells": 6}, "mean_bond_length_angstrom": {"mean": 2.683, "standard_error": 0.002, "cells": 6}, "formation_energy_ev_per_atom": {"mean": -0.133, "standard_error": 0.004, "cells": 6}, "reuss_lower_bound_on_youngs_modulus_gpa": null, "neighbours": {"B": {"B": {"number": 0.47, "median_distance_angstrom": 1.806}, "Ni": {"number": 1.886, "median_distance_angstrom": 2.113}, "Ta": {"number": 4.5, "median_distance_angstrom": 2.422}, "W": {"number": 1.606, "median_distance_angstrom": 2.335}}, "Ni": {"B": {"number": 1.596, "median_distance_angstrom": 2.113}, "Ni": {"number": 2.5, "median_distance_angstrom": 2.5}, "Ta": {"number": 5.577, "median_distance_angstrom": 2.714}, "W": {"number": 1.763, "median_distance_angstrom": 2.649}}, "Ta": {"B": {"number": 2.605, "median_distance_angstrom": 2.422}, "Ni": {"number": 3.816, "median_distance_angstrom": 2.714}, "Ta": {"number": 6.912, "median_distance_angstrom": 3.104}, "W": {"number": 2.39, "median_distance_angstrom": 2.985}}, "W": {"B": {"number": 2.524, "median_distance_angstrom": 2.335}, "Ni": {"number": 3.274, "median_distance_angstrom": 2.649}, "Ta": {"number": 6.488, "median_distance_angstrom": 2.985}, "W": {"number": 2.19, "median_distance_angstrom": 2.888}}}, "notes_on_the_results": {"why_null": "Values of youngs_modulus_gpa and reuss_lower_bound_on_youngs_modulus_gpa that aren't known to be sound are left out."}, "run_times": ["melt and quench on the learned potential PET-MAD-S 1.6, 6 runs (100 atoms): 3,791 to 5,206 s each on 4 vCPUs (Intel Xeon).", "r²SCAN relaxation in VASP, 6 runs (100 atoms): 606 to 3,082 s each on 16 vCPUs (AMD EPYC, Intel Xeon).", "r²SCAN elastic constants in VASP, 6 runs (100 atoms): 1,368 to 2,023 s each on 16 vCPUs (AMD EPYC, Intel Xeon)."]}